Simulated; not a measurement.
{"material": "amorphous Ge₃₇Ti₃₆Si₂₇ oxide", "family": "optical oxide films and glasses", "design": {"base": "Ge", "second": "Si", "second_percent": 27, "third": "Ti", "third_percent": 36, "fourth": null, "fourth_percent": 0}, "nominal_atomic_percent": {"Ge": 12.33, "O": 66.67, "Si": 9.0, "Ti": 12.0}, "method": "One cell of this glass, which learned potentials quenched from the melt and DFT then relaxed. One cell's values scatter about the glass's. Springs kept the hot anions from pairing. So fast a quench leaves more disorder than a real glass has, and the composition may really crystallise or unmix. VASP then calculated the cells in r²SCAN+rVV10 at one k-point, without spin. A cell counts as relaxed if no force is over 0.15 eV/Å. A learned potential proposes how the ions follow a strain or a field, and directions in which it slides are pinned. That can leave one cell's modulus a fifth too high. The moduli are Voigt's averages, an upper bound. Neighbours are counted within 1.32 times the cation's usual distance to its three nearest anions, and their means are over the cations. The mean bond length averages each kind of bond's median. The formation energy is from the elements' crystals and molecules, whose runs had their own cutoff and k-meshes, with no correction. The electrons' responses are plain r²SCAN's. The spectrum is of independent electrons on a finer mesh, with the empty bands raised by HSE06's shift. Tauc's line is fitted where α is 30,000 to 200,000 per cm, and no gap is given where it ends well below the cells' lowest transitions. The index is at 633 nm, from ε∞ in a finite field, with that spectrum's dispersion.", "check_against_measurements": {"summary": "Against measurements on dense films and bulk glasses of oxides and oxynitrides, this method's mean error, and its root-mean-square error in a change, were: density 1% low and 5% (45 cases); Young's modulus 18% low and 21% (29 cases); index 1% high and 3% (34 cases); dielectric constant κ 3% low and 37% (76 cases); Tauc gap 13% low and 23% (31 cases, and 1 with no value). Over amorphous materials of all sorts, they were 1% high and 2% for 50 bond lengths, and 1% high and 13% for 53 coordination numbers. No formation energy or thermal conductivity was compared.", "properties": {"density": {"bar": "met", "least_change_taken_as_resolved": "12%"}, "Young's modulus": {"bar": "missed, with an error in a change of 21% (23% among films), against a bar of 11% and 64% for predicting no change", "least_change_taken_as_resolved": "26%"}, "refractive index": {"bar": "missed, with an error in a change of 4.1% among films, against a bar of 3.5% and 19% for predicting no change", "least_change_taken_as_resolved": "7%"}, "dielectric constant κ": {"bar": "missed, with an error in a change of 37% (45% among films), against a bar of 15% and 90% for predicting no change", "least_change_taken_as_resolved": "57%"}, "Tauc gap": {"bar": "missed, with an error in a change of 23%, against a bar of 9% and 39% for predicting no change", "least_change_taken_as_resolved": "26%"}, "mean bond length": {"bar": "missed, with an error in a change of 2.7% among films, against a bar of 2% and 22% for predicting no change", "least_change_taken_as_resolved": "4%"}, "mean coordination number": {"bar": "missed, with an error in a change of 13% (15% among films), against a bar of 10% and 69% for predicting no change", "least_change_taken_as_resolved": "17%"}}}, "atoms_in_the_cell": {"Ge": 12, "O": 66, "Si": 9, "Ti": 12}, "density_g_per_cm3": 3.369, "youngs_modulus_gpa": 60.859, "mean_coordination": 4.485, "mean_bond_length_angstrom": 1.774, "formation_energy_ev_per_atom": -2.569, "static_dielectric_constant": 8.157, "refractive_index": 1.82, "tauc_gap_ev": 4.681, "bulk_modulus_gpa": 43.614, "shear_modulus_gpa": 24.009, "electronic_dielectric_constant": 3.203, "hse06_gap_between_levels_at_gamma_ev": 4.385, "failures": [], "structure_from_the_learned_potential": {"cubic_cell_side_angstrom": 11.098, "positions_angstrom": {"Ge": [[5.886, 0.173, 9.96], [5.49, 7.472, 3.092], [7.441, 0.112, 7.479], [7.898, 3.757, 9.31], [9.186, 10.857, 2.927], [6.987, 9.43, 1.169], [3.092, 10.561, 5.391], [1.349, 9.687, 3.208], [10.757, 11.092, 0.743], [10.533, 3.73, 5.283], [1.929, 8.987, 0.034], [9.61, 8.685, 10.238]], "O": [[5.665, 3.935, 0.559], [10.28, 6.075, 0.928], [1.538, 1.943, 2.206], [2.451, 3.08, 11.095], [9.277, 1.41, 3.455], [8.954, 0.959, 7.196], [3.087, 2.529, 4.336], [0.157, 10.557, 6.89], [4.214, 2.048, 1.922], [4.525, 0.317, 5.025], [3.634, 8.08, 7.565], [0.047, 3.716, 1.172], [6.373, 6.0, 3.355], [7.536, 9.987, 2.784], [9.062, 0.01, 1.092], [9.83, 7.075, 9.675], [7.754, 2.496, 10.473], [9.852, 8.319, 6.36], [11.063, 4.53, 6.757], [5.951, 8.079, 1.518], [7.313, 9.792, 6.468], [3.377, 5.962, 9.196], [7.181, 1.313, 5.033], [9.092, 3.655, 8.071], [0.096, 2.017, 5.523], [8.174, 8.689, 0.089], [10.95, 4.776, 9.549], [1.789, 0.088, 4.243], [8.862, 3.673, 4.887], [6.533, 4.316, 8.459], [3.787, 7.094, 3.041], [3.536, 5.889, 0.683], [2.832, 10.656, 7.094], [2.704, 5.986, 6.599], [10.997, 9.434, 0.097], [0.243, 2.376, 8.289], [4.852, 10.258, 8.979], [5.685, 2.912, 3.951], [7.45, 10.959, 9.229], [1.553, 5.884, 2.444], [3.769, 4.467, 2.817], [6.056, 1.142, 7.359], [8.021, 4.192, 2.633], [9.339, 9.798, 4.355], [0.601, 6.951, 5.282], [2.515, 8.961, 4.774], [7.188, 5.188, 5.854], [6.015, 10.67, 0.489], [2.014, 10.184, 9.852], [1.026, 8.287, 7.653], [0.008, 10.843, 2.484], [0.408, 1.321, 11.065], [5.244, 6.046, 7.239], [5.193, 3.458, 6.416], [9.864, 5.938, 3.748], [0.176, 8.417, 3.276], [8.178, 7.473, 4.558], [5.777, 8.662, 4.335], [0.472, 3.805, 3.86], [3.606, 8.319, 10.468], [7.17, 1.953, 1.954], [2.254, 9.572, 1.684], [1.475, 7.272, 10.848], [4.939, 1.624, 10.174], [8.472, 4.933, 10.57], [9.839, 9.543, 8.743]], "Si": [[10.734, 9.103, 7.436], [10.693, 3.868, 8.223], [4.255, 2.997, 3.247], [3.031, 6.777, 10.541], [3.155, 5.829, 2.263], [3.794, 6.457, 7.703], [1.12, 2.595, 0.758], [9.941, 5.682, 10.502], [6.08, 4.694, 6.932]], "Ti": [[10.147, 7.765, 4.59], [1.416, 2.063, 3.943], [3.269, 9.642, 8.582], [5.554, 1.767, 5.681], [11.011, 5.188, 2.356], [7.769, 2.441, 3.655], [1.932, 7.573, 6.169], [7.486, 9.171, 4.778], [7.345, 3.42, 1.002], [4.285, 2.77, 0.28], [10.693, 1.122, 7.089], [7.906, 5.506, 4.195]]}}, "structure_relaxed_by_dft": {"cubic_cell_side_angstrom": 11.073, "positions_angstrom": {"Ge": [[5.896, 0.221, 9.944], [5.452, 7.465, 3.104], [7.461, 0.115, 7.472], [7.888, 3.724, 9.287], [9.176, 10.834, 2.935], [6.964, 9.43, 1.179], [3.085, 10.538, 5.39], [1.352, 9.659, 3.198], [10.721, 11.064, 0.731], [10.508, 3.705, 5.278], [1.919, 8.972, 0.02], [9.568, 8.66, 10.21]], "O": [[5.647, 3.954, 0.574], [10.255, 6.094, 0.92], [1.528, 1.944, 2.196], [2.422, 3.125, 0.012], [9.267, 1.417, 3.462], [8.975, 0.96, 7.181], [3.089, 2.526, 4.346], [0.144, 10.466, 6.8], [4.21, 2.033, 1.92], [4.535, 0.312, 5.047], [3.614, 8.083, 7.541], [11.06, 3.696, 1.17], [6.313, 5.977, 3.372], [7.51, 9.982, 2.801], [9.027, 0.011, 1.093], [9.78, 7.048, 9.627], [7.687, 2.454, 10.441], [9.785, 8.232, 6.346], [11.046, 4.512, 6.744], [5.923, 8.074, 1.534], [7.308, 9.767, 6.469], [3.398, 5.953, 9.166], [7.171, 1.282, 5.027], [9.102, 3.596, 8.068], [0.102, 1.997, 5.511], [8.153, 8.646, 0.124], [10.949, 4.758, 9.532], [1.797, 0.101, 4.234], [8.836, 3.651, 4.875], [6.546, 4.349, 8.443], [3.746, 7.077, 3.056], [3.545, 5.89, 0.681], [2.796, 10.663, 7.089], [2.71, 5.964, 6.577], [10.972, 9.401, 0.088], [0.298, 2.348, 8.267], [4.861, 10.272, 8.959], [5.69, 2.913, 3.946], [7.461, 10.922, 9.223], [1.535, 5.841, 2.414], [3.761, 4.448, 2.799], [6.092, 1.188, 7.376], [8.011, 4.194, 2.614], [9.324, 9.766, 4.364], [0.589, 6.909, 5.241], [2.496, 8.939, 4.767], [7.212, 5.199, 5.854], [5.995, 10.68, 0.501], [2.003, 10.179, 9.814], [0.995, 8.213, 7.636], [0.01, 10.814, 2.476], [0.398, 1.327, 11.025], [5.252, 6.069, 7.199], [5.199, 3.472, 6.4], [9.816, 5.919, 3.731], [0.168, 8.388, 3.257], [8.132, 7.467, 4.492], [5.734, 8.658, 4.35], [0.464, 3.795, 3.847], [3.602, 8.316, 10.434], [7.154, 1.945, 1.951], [2.261, 9.548, 1.675], [1.472, 7.249, 10.798], [4.916, 1.657, 10.151], [8.481, 4.878, 10.554], [9.812, 9.522, 8.711]], "Si": [[10.683, 9.038, 7.401], [10.703, 3.834, 8.211], [4.251, 2.986, 3.246], [3.038, 6.769, 10.507], [3.139, 5.812, 2.252], [3.8, 6.463, 7.676], [1.094, 2.602, 0.755], [9.932, 5.667, 10.472], [6.087, 4.712, 6.916]], "Ti": [[10.106, 7.739, 4.566], [1.418, 2.057, 3.935], [3.278, 9.65, 8.568], [5.56, 1.773, 5.693], [10.958, 5.175, 2.341], [7.751, 2.433, 3.656], [1.905, 7.532, 6.147], [7.454, 9.163, 4.766], [7.323, 3.413, 0.999], [4.259, 2.793, 0.289], [10.718, 1.079, 7.076], [7.876, 5.498, 4.171]]}}, "run_times": ["melt and quench on the learned potential PET-MAD-S 1.6 (with VASP's single points, to correct its pressure), 6 runs (99 to 102 atoms): 8,886 to 21,614 s each on 4 vCPUs (AMD EPYC).", "r²SCAN+rVV10 relaxation in VASP, 6 runs (99 to 102 atoms): 989 to 3,171 s each on 16 vCPUs (AMD EPYC, Intel Xeon).", "r²SCAN response to a field in VASP, 4 runs (99 to 102 atoms): 1,219 to 4,459 s each on 16 vCPUs (AMD EPYC, Intel Xeon).", "r²SCAN+rVV10 force constants in VASP, 4 runs (99 to 102 atoms): 1,386 to 1,780 s each on 16 vCPUs (AMD EPYC, Intel Xeon).", "r²SCAN+rVV10 elastic constants in VASP, 6 runs (99 to 102 atoms): 1,674 to 2,663 s each on 16 vCPUs (AMD EPYC, Intel Xeon).", "HSE06 levels in VASP, 4 runs (99 to 102 atoms): 219 to 382 s each on 16 vCPUs (AMD EPYC, Intel Xeon).", "r²SCAN optical spectrum in VASP, 4 runs (99 to 102 atoms): 882 to 1,231 s each on 16 vCPUs (AMD EPYC).", "r²SCAN response to a field in VASP (again, by damped steps, as the Born charges had missed their sum rule) (99 atoms): 1,988 s on 16 vCPUs (Intel Xeon)."]}